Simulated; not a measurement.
{"formula": "C7H6N2S", "space_group": "P2_1/m", "property": "relaxed structure and formation energy", "method": {"name": "r²SCAN+rVV10", "program": "dft", "known_error": "On molecular and organic crystals with hydrogen in our tests, none with a Hubbard U, it put 14 formation energies 0.1 eV per atom below their measured enthalpies, and made volumes 5% too small, on average. Its competing phases and elements may have used any of our builds. Put on one zero, their energies agreed within 0.13 meV per atom in nine of ten, but about one magnetic run in fifty ended in another state."}, "notes": ["The hull is built from a list of measured and predicted phases of these elements, in the same method. Most of those were relaxed by a learned potential and then loosely by DFT, which in a few left the potential's cell as it was.", "The formation energy leaves out zero-point energy, which matters with so much hydrogen, and in our tests those of compounds rich in N–H bonds lay 0.06 to 0.19 eV per atom below their measured enthalpies.", "The cohesive energy is relative to free atoms, and not to free molecules.", "An organic compound can lie far above the hull and still keep, since its bonds change only over high barriers.", "The groups are judged by their atoms' distances, and leave out bonds to metals.", "A label such as C1 counts that element's sites, in the structure's order.", "The formation energy is relative to graphite, H₂ molecules, N₂ molecules and orthorhombic S₈.", "Our list of phases has no other structure of this formula, so none was compared.", "In a crystal of molecules, the gap in r²SCAN+rVV10 was typically 35 to 45% narrower than by G₀W₀ in our tests."], "values": {"formation_energy_eV_per_atom": -0.052, "energy_above_hull_meV_per_atom": 147, "cohesive_energy_eV_per_atom": 5.09, "band_gap_eV": 3.46, "gap_is_direct": false, "least_direct_gap_eV": 3.5, "density_g_per_cm3": 1.52, "volume_Å3_per_atom": 10.29, "magnetic_order": "none", "covalent_groups_of_non_metals_per_formula_unit": {"C7H6N2S": 1}, "dimensions_of_bonding": 0, "is_polar": false, "nearest_neighbours_Å": {"H–N": 1.02, "C–H": 1.08, "C–N": 1.36, "C–S": 1.69}, "neighbours": {"C1": "2 N at 1.36 Å (107° apart) and 1 S at 1.69 Å", "C2 and C3": "1 H at 1.08 Å and 2 C at 1.38 to 1.40 Å (C–C–C 116 to 122°)", "C4": "1 N at 1.38 Å and 2 C at 1.38 and 1.40 Å", "H1 and H3": "1 C at 1.08 Å", "H2": "1 N at 1.02 Å, facing 1 S at 2.36 Å (N–H···S 164°)", "N": "1 H at 1.02 Å and 2 C at 1.36 and 1.38 Å (C–N–C 110°)", "S": "1 C at 1.69 Å"}, "lowest_mixture_of_other_formulas": [{"formula": "C", "share_of_atoms": 0.417}, {"formula": "(NH4)2S", "space_group": "Fm-3m", "share_of_atoms": 0.401, "formation_energy_eV_per_atom": -0.377, "structure_is_from": "OQMD"}, {"formula": "C3H6N6", "space_group": "P2_1/c", "share_of_atoms": 0.104, "formation_energy_eV_per_atom": -0.23}, {"formula": "(NH4)2S5", "space_group": "P2_1/c", "share_of_atoms": 0.078, "formation_energy_eV_per_atom": -0.3, "structure_is_from": "the Materials Project"}], "energy_above_that_mixture_meV_per_atom": 147}, "measured": ["Measured at 294 K: a = 4.915 Å, b = 8.559 Å, c = 8.292 Å and β = 91.76° (Wang et al., Acta Crystallographica E, 2009; COD 2221391). The relaxed volume is 5.6% smaller. In the measured cell, the relaxed fractional coordinates put every atom but H within 0.07 Å of its measured place, and every H within 0.25 Å. A measured place of H is often rough, above all where it was found with X-rays, which hardly see H and put it too near the atom that it is bonded to.", "Measured: volume 10.90 Å³/atom (294 K, diffraction)."], "structure": {"cell": {"a": 4.79, "b": 8.565, "c": 8.032, "beta": 92.68}, "sites": [["C", "2e", 0.1696, 0.25, 0.4717], ["C", "4f", 0.2123, 0.6685, 0.9328], ["C", "4f", 0.3713, 0.5829, 0.8243], ["C", "4f", 0.4661, 0.1681, 0.2811], ["H", "4f", 0.0871, 0.6086, 1.0216], ["H", "4f", 0.22, 0.0103, 0.4188], ["H", "4f", 0.3696, 0.0435, 0.8232], ["N", "4f", 0.2845, 0.1228, 0.4008], ["S", "2e", 0.9333, 0.25, 0.6209]], "relaxed_in": "r²SCAN+rVV10", "before_relaxation": {"source": "a measured one from the Crystallography Open Database", "space_group": "P2_1/m", "cell": {"a": 4.915, "b": 8.559, "c": 8.292, "beta": 91.76}, "sites": [["C", "2e", 0.1646, 0.25, 0.4708], ["C", "4f", 0.2174, 0.6687, 0.925], ["C", "4f", 0.3771, 0.5844, 0.8201], ["C", "4f", 0.4611, 0.1684, 0.2838], ["H", "4f", 0.1086, 0.6154, 0.9964], ["H", "4f", 0.2505, 0.0281, 0.4217], ["H", "4f", 0.3757, 0.0242, 0.8195], ["N", "4f", 0.2841, 0.1239, 0.3978], ["S", "2e", 0.9368, 0.25, 0.6139]]}}, "notes_on_the_results": {"notes": ["DFT reaches this structure both by itself and after a learned potential has taken the relaxation's first steps. No distortion of lower symmetry was looked for, except any that an order of spins or orbitals brings, so the crystal may be unstable against one.", "Its volume ends 6% smaller than in the measured structure from which it began. The calculation leaves out thermal and zero-point expansion.", "The strongest bonds, judged by their lengths, form separate C₇H₆N₂S groups, and the shortest contact between those is H–H at 2.06 Å. Between atoms other than H it is N–N at 3.30 Å.", "No moments survive from a start with parallel spins.", "The band gap is indirect, from a point near k = (0.15, 0, −0.4) to the zone-boundary point k = (0.5, 0, 0). The least direct gap lies at a point near k = (0.21, 0, −0.35). Here k is in the reciprocal axes of the conventional cell."]}, "run_times": {"relaxation_and_ground_state": ["The learned potential PET-MAD, first guess at the structure, which DFT may not use (32 atoms): 21 s on 4 vCPUs (AMD EPYC).", "r²SCAN+rVV10 single point, 2 runs (32 atoms, spin-polarised): 7 s (24 k-points) and 9 s (36 k-points) on 16 vCPUs (AMD EPYC).", "r²SCAN+rVV10 relaxation, 5 runs (32 atoms): from 5 s (36 k-points, 2 steps) to 17 s (24 k-points, 14 steps) on 16 vCPUs (AMD EPYC), summing to 55 s.", "r²SCAN+rVV10 single point with band energies, 3 runs (32 atoms, 36 k-points): from 6 s (bands at 10 k-points) to 9 s (bands at 74 k-points) on 16 vCPUs (AMD EPYC), summing to 22 s.", "Together these used 26 vCPU-minutes."]}}